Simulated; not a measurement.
{"series": "Ions by the loss of O from P(O)X2, in the gas", "what_changes": "the ligand X", "about": "These values are gathered from the members' own records, and the series may have further members that aren't given here. A pair of members is compared in the methods that have both. The methods disagree on it if two put it in opposite orders, each by more than any stated margin, and it's otherwise too close to tell if one is within that margin. Signs are counted likewise. A percentage is null where the mean size is within the margin. Agreement between methods doesn't show that they're right.", "quantities": [{"quantity": "the threshold at 0 K of dissociative attachment, with the electron on what is lost, in eV"}, {"quantity": "the threshold at 0 K of dissociative ionisation, in eV", "methods_and_checks": ["A threshold is the least energy that an electron has to bring for the parts at rest, with no barrier or resonance calculated, and a negative one means that the step gives out energy. Single points in PySCF, in a triple-zeta basis with diffuse functions (quadruple zeta for CCSD(T)), on ωB97X-D3(BJ) structures, with a shared spin–orbit shift and, unless the value is vertical, zero-point energy. A member may never have been made. Each ion has the lowest form that any start reached. Other isomers weren't searched for, and may lie lower. The check that follows covers only the members that are marked as within it. On 16 measured thresholds of dissociative ionisation (of halomethanes, three hydrides and three carbonyls), ωB97M-V is off by a mean of 0.25 eV (2.1%), which passes the limit of 3% that was set beforehand, as do its trends."], "members": [{"member": "e⁻ + P(O)H2 → PH2⁺ + O + 2 e⁻ (X = H)", "ωB97M-V": 14.3, "PBE0-D3(BJ)": 14.59, "r²SCAN-D4": 14.92, "B2GP-PLYP-D3(BJ)": 14.38, "CCSD(T)": 14.35}, {"member": "e⁻ + POF2 → PF2⁺ + O + 2 e⁻ (X = F)", "ωB97M-V": 13.77, "PBE0-D3(BJ)": 14.08, "r²SCAN-D4": 14.35, "B2GP-PLYP-D3(BJ)": 13.93, "CCSD(T)": 13.92}, {"member": "e⁻ + POCl2 → PCl2⁺ + O + 2 e⁻ (X = Cl)", "ωB97M-V": 13.28, "PBE0-D3(BJ)": 13.47, "r²SCAN-D4": 13.7, "B2GP-PLYP-D3(BJ)": 13.38, "CCSD(T)": 13.39}, {"member": "e⁻ + POBr2 → PBr2⁺ + O + 2 e⁻ (X = Br)", "ωB97M-V": 13.17, "PBE0-D3(BJ)": 13.27, "r²SCAN-D4": 13.49, "B2GP-PLYP-D3(BJ)": 13.19, "CCSD(T)": 13.21}, {"member": "e⁻ + POI2 → PI2⁺ + O + 2 e⁻ (X = I)", "ωB97M-V": 12.97, "PBE0-D3(BJ)": 12.96, "r²SCAN-D4": 13.17, "B2GP-PLYP-D3(BJ)": 12.87, "CCSD(T)": 12.89}, {"member": "e⁻ + PO(OH)2 → P(OH)2⁺ + O + 2 e⁻ (X = OH, hydroxo)", "ωB97M-V": 12.33, "PBE0-D3(BJ)": 12.59, "r²SCAN-D4": 12.85, "B2GP-PLYP-D3(BJ)": 12.47, "CCSD(T)": 12.5}, {"member": "e⁻ + PO(OMe)2 → P(OMe)2⁺ + O + 2 e⁻ (X = OMe, methoxo)", "ωB97M-V": 11.68, "PBE0-D3(BJ)": 11.9, "r²SCAN-D4": 12.13, "B2GP-PLYP-D3(BJ)": 11.75, "CCSD(T)": 11.81}], "agreement": {"margin": 0.05, "all methods": {"on_each_member's_sign": {"agree": 7, "disagree": 0}, "on_each_pair's_order": {"agree": 21, "disagree": 0}}, "PBE0-D3(BJ) against ωB97M-V": {"on_each_member's_sign": {"agree": 7, "disagree": 0}, "on_each_pair's_order": {"agree": 21, "disagree": 0}, "mean_difference": 0.194, "mean_absolute_difference_as_percent_of_the_mean_size": 1.5, "mean_absolute_difference_in_changes_between_members_as_percent_of_their_mean_size": 12.8}, "r²SCAN-D4 against ωB97M-V": {"on_each_member's_sign": {"agree": 7, "disagree": 0}, "on_each_pair's_order": {"agree": 21, "disagree": 0}, "mean_difference": 0.444, "mean_absolute_difference_as_percent_of_the_mean_size": 3.4, "mean_absolute_difference_in_changes_between_members_as_percent_of_their_mean_size": 17.0}, "B2GP-PLYP-D3(BJ) against ωB97M-V": {"on_each_member's_sign": {"agree": 7, "disagree": 0}, "on_each_pair's_order": {"agree": 21, "disagree": 0}, "mean_difference": 0.0671, "mean_absolute_difference_as_percent_of_the_mean_size": 0.7, "mean_absolute_difference_in_changes_between_members_as_percent_of_their_mean_size": 9.5}, "CCSD(T) against ωB97M-V": {"on_each_member's_sign": {"agree": 7, "disagree": 0}, "on_each_pair's_order": {"agree": 21, "disagree": 0}, "mean_difference": 0.0814, "mean_absolute_difference_as_percent_of_the_mean_size": 0.8, "mean_absolute_difference_in_changes_between_members_as_percent_of_their_mean_size": 9.5}}}, {"quantity": "the threshold at 0 K of dissociative attachment, with the electron on what remains, in eV"}]}